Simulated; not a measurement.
{"formula": "MgTiO3", "space_group": "R3c", "property": "electronic permittivity and Born charges", "method": {"name": "HSE06 perturbation theory, with the ions held, on the structure from r²SCAN", "program": "dft", "known_error": "In our tests of HSE06 on 19 crystals without moments, the electronic permittivity was typically 2% from the measured one, and at worst 35% too low."}, "notes": ["The indices and the reflectance, at normal incidence, hold well below the gap and above the vibrations, and the polarisability is by Clausius and Mossotti's relation. A single permittivity is a mean over directions, and the single index and the reflectance follow from the mean electronic permittivity. The principal indices are listed lowest first, and the birefringence is their spread.", "Tensors have x along a and y in the plane of a and b, and a Born tensor is that of the atom at its site's listed position, with a row for each direction of the field.", "The structure's stability wasn't tested in HSE06.", "The remaining notes are on the crystal's structure and ground state.", "In a wide-gap oxide of Ti, V, Nb, Ta, Mo or W, the gap in r²SCAN is typically 0 to 15% below the measured edge of absorption, by our tests."], "caution": "The crystal's structure or ground state is in some doubt; see the notes after the results.", "values": {"electronic_permittivity": 4.35, "refractive_index": 2.09, "principal_refractive_indices": [2.014, 2.121, 2.121], "birefringence": 0.107, "reflectance_below_the_gap": 0.124, "electronic_polarisability_Å3_per_formula_unit": 6.42, "electronic_permittivity_tensor": [[4.5, 0, 0], [0, 4.5, 0], [0, 0, 4.06]], "born_charges_e": [{"site": "Mg", "mean": 2.15, "tensor": [[2.23, 0.38, 0], [-0.38, 2.23, 0], [0, 0, 1.98]]}, {"site": "Ti", "mean": 5.3, "tensor": [[5.6, 0.91, 0], [-0.91, 5.6, 0], [0, 0, 4.7]]}, {"site": "O", "mean": -2.48, "tensor": [[-1.77, 0.27, 0.2], [0.34, -3.45, -1.2], [0.25, -1.09, -2.22]]}]}, "measured": ["Measured on MgTiO3 (geikielite (hexagonal), R-3): refractive index 2.19 (mean index)."], "structure": {"cell": {"a": 5.069, "c": 13.743}, "sites": [["Mg", "6a", 0, 0, 0], ["Ti", "6a", 0, 0, 0.2141], ["O", "18b", 0.0425, 0.3465, 0.2734]], "relaxed_in": "r²SCAN", "starting_structure": "a calculated one from the Materials Cloud three-dimensional crystals database, as copied in the data set Massive Atomic Diversity"}, "ground_state": {"method": "r²SCAN", "program": "dft", "energy_above_hull_meV_per_atom": 21, "magnetic_order": "none"}, "notes_on_the_results": {"notes": ["The remaining notes are on the crystal's structure and ground state.", "The crystal lies 21 meV per atom above another structure of this formula, a measured one (COD 9003758) in space group R-3."]}, "run_times": {"this_property": ["HSE06 single point (10 atoms, 3×3×3 k-mesh): 5 s on 16 vCPUs (AMD EPYC).", "HSE06 DFPT permittivity and Born charges with their ground state (10 atoms, 3×3×3 k-mesh, 4×4×4 k-mesh for the field's response in a reduced basis, 3×3×3 k-mesh for the exact exchange in that response): 3.4 min on 16 vCPUs (AMD EPYC).", "Together these used 55 vCPU-minutes."]}}